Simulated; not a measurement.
{"material": "amorphous Sm₀.₆Y₀.₄O₁.₅ on GaN", "family": "amorphous insulators on GaN and silicon carbide", "design": {"channel": "GaN", "host": "Sm", "guest": "Y", "share": 0.4, "nitrogen": 0}, "what": "one periodic stack of amorphous Sm₀.₆Y₀.₄O₁.₅ and GaN(0001), with two interfaces", "formula": "Ga120Sm24Y16H18N120O69", "method": "Quenched from the melt with the learned potential PET-MAD, and partly relaxed in r²SCAN (our DFT code) with the channel's inner planes held. The barriers use this stack's line-up, HSE06 edges for the channel, and dielectric-dependent PBE0 edges for the vibrating glass. The channel is two mirrored halves, whose backs are capped with hydrogen and face each other across a gap.", "check_against_measurements": {"summary": "Barriers for holes were compared with 18 photoemission values from three groups, mostly of simple oxides on GaN. A change of insulator within one group's values was 0.63 eV off, against 1.03 eV for predicting no change, but among the metal oxides alone it was hardly better than predicting no change. Barriers for electrons failed the same check (1.6 eV off, no better than no change), and oxynitrides, the interface's own dipole and the other properties are unchecked.", "properties": {"barrier for holes": {"bar": "missed, with an error in a change of 0.63 eV, where 0.5 was allowed and predicting no change gives 1.03", "least_change_taken_as_resolved": "0.65 eV"}}, "failed": {"barrier for electrons": "an error in a change of 1.63 eV, against a bar of 0.50 and 1.60 for predicting no change"}}, "caveats": ["The learned potential treated Sm as Y. DFT has Sm with its 4f shell in the core, so the edges leave out any 4f levels.", "The hybrid's gaps of these glasses can miss those of real films by about 2 eV either way. Silica's is 9.9 eV against a measured 8.9 (Afanas'ev and Stesmans, 2000), and MgO's barriers on GaN are 2.3 eV for holes and 0.1 for electrons, against a measured 1.2 and 2.8 (Supardan and colleagues, 2019)."], "caution": "Some of these results are doubtful; see the notes after them.", "quench_ps": 13.8, "barriers_ev": {"electrons": 0.735, "holes": 1.265}, "r2scan_gap_at_one_k_point_ev": 2.278, "largest_force_left_ev_angstrom": 0.061, "structure_from_learned_potential": {"lattice_angstrom": [[9.567, 5.524, 0.0], [-9.567, 5.524, 0.0], [0.0, 0.0, 45.646]], "sites_fractional": [["Ga", 0.9999, 0.5041, 0.6165], ["Ga", 0.1793, 0.8424, 0.6157], ["Ga", 0.0065, 0.0061, 0.6158], ["Ga", 0.1662, 0.3359, 0.6145], ["Ga", 0.3335, 0.6689, 0.6156], ["Ga", 0.3365, 0.1706, 0.6135], ["Ga", 0.4989, 0.5019, 0.6044], ["Ga", 0.6661, 0.8357, 0.6149], ["Ga", 0.505, 0.0009, 0.6158], ["Ga", 0.6674, 0.3392, 0.6148], ["Ga", 0.8377, 0.6703, 0.6159], ["Ga", 0.836, 0.1735, 0.6173], ["N", 0.1676, 0.6695, 0.6014], ["N", 0.342, 0.0069, 0.6], ["N", 0.169, 0.1707, 0.6002], ["N", 0.3323, 0.5026, 0.5995], ["N", 0.5, 0.8329, 0.6003], ["N", 0.5025, 0.3367, 0.5986], ["N", 0.6694, 0.6697, 0.6005], ["N", 0.8362, 0.0044, 0.6022], ["N", 0.6698, 0.1718, 0.6016], ["N", 0.8352, 0.5044, 0.6007], ["N", 0.0053, 0.8378, 0.6019], ["N", 0.0, 0.3371, 0.6011], ["Ga", 0.1659, 0.6668, 0.5586], ["Ga", 0.3346, 0.0001, 0.5579], ["Ga", 0.1666, 0.1671, 0.5579], ["Ga", 0.3304, 0.5005, 0.5565], ["Ga", 0.4996, 0.8335, 0.558], ["Ga", 0.5004, 0.3311, 0.5561], ["Ga", 0.6698, 0.6697, 0.5569], ["Ga", 0.8347, 0.0017, 0.5588], ["Ga", 0.6675, 0.1669, 0.5587], ["Ga", 0.8338, 0.5007, 0.5583], ["Ga", 0.0016, 0.8344, 0.5587], ["Ga", 0.9989, 0.3338, 0.5585], ["N", 0.0, 0.5, 0.5438], ["N", 0.1667, 0.8333, 0.5438], ["N", 0.0, 0.0, 0.5438], ["N", 0.1667, 0.3333, 0.5438], ["N", 0.3333, 0.6667, 0.5438], ["N", 0.3333, 0.1667, 0.5438], ["N", 0.5, 0.5, 0.5438], ["N", 0.6667, 0.8333, 0.5438], ["N", 0.5, 0.0, 0.5438], ["N", 0.6667, 0.3333, 0.5438], ["N", 0.8333, 0.6667, 0.5438], ["N", 0.8333, 0.1667, 0.5438], ["Ga", 0.0, 0.5, 0.5009], ["Ga", 0.1667, 0.8333, 0.5009], ["Ga", 0.0, 0.0, 0.5009], ["Ga", 0.1667, 0.3333, 0.5009], ["Ga", 0.3333, 0.6667, 0.5009], ["Ga", 0.3333, 0.1667, 0.5009], ["Ga", 0.5, 0.5, 0.5009], ["Ga", 0.6667, 0.8333, 0.5009], ["Ga", 0.5, 0.0, 0.5009], ["Ga", 0.6667, 0.3333, 0.5009], ["Ga", 0.8333, 0.6667, 0.5009], ["Ga", 0.8333, 0.1667, 0.5009], ["N", 0.1667, 0.6667, 0.4869], ["N", 0.3333, 1.0, 0.4869], ["N", 0.1667, 0.1667, 0.4869], ["N", 0.3333, 0.5, 0.4869], ["N", 0.5, 0.8333, 0.4869], ["N", 0.5, 0.3333, 0.4869], ["N", 0.6667, 0.6667, 0.4869], ["N", 0.8333, 1.0, 0.4869], ["N", 0.6667, 0.1667, 0.4869], ["N", 0.8333, 0.5, 0.4869], ["N", 0.0, 0.8333, 0.4869], ["N", 1.0, 0.3333, 0.4869], ["Ga", 0.1667, 0.6667, 0.444], ["Ga", 0.3333, 1.0, 0.444], ["Ga", 0.1667, 0.1667, 0.444], ["Ga", 0.3333, 0.5, 0.444], ["Ga", 0.5, 0.8333, 0.444], ["Ga", 0.5, 0.3333, 0.444], ["Ga", 0.6667, 0.6667, 0.444], ["Ga", 0.8333, 1.0, 0.444], ["Ga", 0.6667, 0.1667, 0.444], ["Ga", 0.8333, 0.5, 0.444], ["Ga", 0.0, 0.8333, 0.444], ["Ga", 1.0, 0.3333, 0.444], ["N", 0.0, 0.5, 0.43], ["N", 0.1667, 0.8333, 0.43], ["N", 0.0, 0.0, 0.43], ["N", 0.1667, 0.3333, 0.43], ["N", 0.3333, 0.6667, 0.43], ["N", 0.3333, 0.1667, 0.43], ["N", 0.5, 0.5, 0.43], ["N", 0.6667, 0.8333, 0.43], ["N", 0.5, 0.0, 0.43], ["N", 0.6667, 0.3333, 0.43], ["N", 0.8333, 0.6667, 0.43], ["N", 0.8333, 0.1667, 0.43], ["Ga", 0.0, 0.5, 0.3871], ["Ga", 0.1667, 0.8333, 0.3871], ["Ga", 0.0, 0.0, 0.3871], ["Ga", 0.1667, 0.3333, 0.3871], ["Ga", 0.3333, 0.6667, 0.3871], ["Ga", 0.3333, 0.1667, 0.3871], ["Ga", 0.5, 0.5, 0.3871], ["Ga", 0.6667, 0.8333, 0.3871], ["Ga", 0.5, 0.0, 0.3871], ["Ga", 0.6667, 0.3333, 0.3871], ["Ga", 0.8333, 0.6667, 0.3871], ["Ga", 0.8333, 0.1667, 0.3871], ["N", 0.1667, 0.6667, 0.3731], ["N", 0.3333, 1.0, 0.3731], ["N", 0.1667, 0.1667, 0.3731], ["N", 0.3333, 0.5, 0.3731], ["N", 0.5, 0.8333, 0.3731], ["N", 0.5, 0.3333, 0.3731], ["N", 0.6667, 0.6667, 0.3731], ["N", 0.8333, 1.0, 0.3731], ["N", 0.6667, 0.1667, 0.3731], ["N", 0.8333, 0.5, 0.3731], ["N", 0.0, 0.8333, 0.3731], ["N", 1.0, 0.3333, 0.3731], ["H", 0.3333, 1.0, 0.3507], ["H", 0.1667, 0.1667, 0.3507], ["H", 0.3333, 0.5, 0.3507], ["H", 0.5, 0.8333, 0.3507], ["H", 0.6667, 0.6667, 0.3507], ["H", 0.6667, 0.1667, 0.3507], ["H", 0.8333, 0.5, 0.3507], ["H", 0.0, 0.8333, 0.3507], ["H", 1.0, 0.3333, 0.3507], ["Ga", 0.0011, 0.4997, 0.001], ["Ga", 0.1692, 0.8324, 0.9995], ["Ga", 0.997, 0.0018, 0.9986], ["Ga", 0.1567, 0.3257, 0.9971], ["Ga", 0.335, 0.6642, 0.9991], ["Ga", 0.33, 0.1634, 0.9988], ["Ga", 0.5006, 0.4978, 0.0001], ["Ga", 0.6697, 0.8312, 0.9994], ["Ga", 0.4995, 0.9985, 0.9993], ["Ga", 0.6652, 0.3314, 0.002], ["Ga", 0.8351, 0.664, 0.9994], ["Ga", 0.8284, 0.1705, 1.0], ["N", 0.1698, 0.6674, 0.0138], ["N", 0.3326, 0.9989, 0.0137], ["N", 0.1644, 0.1651, 0.0129], ["N", 0.3292, 0.4936, 0.0123], ["N", 0.501, 0.8306, 0.0133], ["N", 0.4958, 0.3301, 0.0142], ["N", 0.6676, 0.6637, 0.0139], ["N", 0.8319, 0.0025, 0.0133], ["N", 0.6618, 0.1634, 0.015], ["N", 0.8341, 0.4995, 0.0147], ["N", 0.0015, 0.8352, 0.0127], ["N", 0.9985, 0.332, 0.0143], ["Ga", 0.1675, 0.667, 0.0567], ["Ga", 0.3335, 1.0, 0.0564], ["Ga", 0.1667, 0.1669, 0.056], ["Ga", 0.3323, 0.4987, 0.0559], ["Ga", 0.5004, 0.833, 0.0563], ["Ga", 0.4989, 0.3326, 0.0568], ["Ga", 0.667, 0.6662, 0.0567], ["Ga", 0.8334, 0.0003, 0.0563], ["Ga", 0.6661, 0.1656, 0.0572], ["Ga", 0.8336, 0.5002, 0.0571], ["Ga", 0.0005, 0.8339, 0.0561], ["Ga", 0.0003, 0.3329, 0.0567], ["N", 0.0, 0.5, 0.0709], ["N", 0.1667, 0.8333, 0.0709], ["N", 0.0, 0.0, 0.0709], ["N", 0.1667, 0.3333, 0.0709], ["N", 0.3333, 0.6667, 0.0709], ["N", 0.3333, 0.1667, 0.0709], ["N", 0.5, 0.5, 0.0709], ["N", 0.6667, 0.8333, 0.0709], ["N", 0.5, 0.0, 0.0709], ["N", 0.6667, 0.3333, 0.0709], ["N", 0.8333, 0.6667, 0.0709], ["N", 0.8333, 0.1667, 0.0709], ["Ga", 0.0, 0.5, 0.1138], ["Ga", 0.1667, 0.8333, 0.1138], ["Ga", 0.0, 0.0, 0.1138], ["Ga", 0.1667, 0.3333, 0.1138], ["Ga", 0.3333, 0.6667, 0.1138], ["Ga", 0.3333, 0.1667, 0.1138], ["Ga", 0.5, 0.5, 0.1138], ["Ga", 0.6667, 0.8333, 0.1138], ["Ga", 0.5, 0.0, 0.1138], ["Ga", 0.6667, 0.3333, 0.1138], ["Ga", 0.8333, 0.6667, 0.1138], ["Ga", 0.8333, 0.1667, 0.1138], ["N", 0.1667, 0.6667, 0.1278], ["N", 0.3333, 1.0, 0.1278], ["N", 0.1667, 0.1667, 0.1278], ["N", 0.3333, 0.5, 0.1278], ["N", 0.5, 0.8333, 0.1278], ["N", 0.5, 0.3333, 0.1278], ["N", 0.6667, 0.6667, 0.1278], ["N", 0.8333, 1.0, 0.1278], ["N", 0.6667, 0.1667, 0.1278], ["N", 0.8333, 0.5, 0.1278], ["N", 0.0, 0.8333, 0.1278], ["N", 1.0, 0.3333, 0.1278], ["Ga", 0.1667, 0.6667, 0.1707], ["Ga", 0.3333, 1.0, 0.1707], ["Ga", 0.1667, 0.1667, 0.1707], ["Ga", 0.3333, 0.5, 0.1707], ["Ga", 0.5, 0.8333, 0.1707], ["Ga", 0.5, 0.3333, 0.1707], ["Ga", 0.6667, 0.6667, 0.1707], ["Ga", 0.8333, 1.0, 0.1707], ["Ga", 0.6667, 0.1667, 0.1707], ["Ga", 0.8333, 0.5, 0.1707], ["Ga", 0.0, 0.8333, 0.1707], ["Ga", 1.0, 0.3333, 0.1707], ["N", 0.0, 0.5, 0.1847], ["N", 0.1667, 0.8333, 0.1847], ["N", 0.0, 0.0, 0.1847], ["N", 0.1667, 0.3333, 0.1847], ["N", 0.3333, 0.6667, 0.1847], ["N", 0.3333, 0.1667, 0.1847], ["N", 0.5, 0.5, 0.1847], ["N", 0.6667, 0.8333, 0.1847], ["N", 0.5, 0.0, 0.1847], ["N", 0.6667, 0.3333, 0.1847], ["N", 0.8333, 0.6667, 0.1847], ["N", 0.8333, 0.1667, 0.1847], ["Ga", 0.0, 0.5, 0.2276], ["Ga", 0.1667, 0.8333, 0.2276], ["Ga", 0.0, 0.0, 0.2276], ["Ga", 0.1667, 0.3333, 0.2276], ["Ga", 0.3333, 0.6667, 0.2276], ["Ga", 0.3333, 0.1667, 0.2276], ["Ga", 0.5, 0.5, 0.2276], ["Ga", 0.6667, 0.8333, 0.2276], ["Ga", 0.5, 0.0, 0.2276], ["Ga", 0.6667, 0.3333, 0.2276], ["Ga", 0.8333, 0.6667, 0.2276], ["Ga", 0.8333, 0.1667, 0.2276], ["N", 0.1667, 0.6667, 0.2416], ["N", 0.3333, 1.0, 0.2416], ["N", 0.1667, 0.1667, 0.2416], ["N", 0.3333, 0.5, 0.2416], ["N", 0.5, 0.8333, 0.2416], ["N", 0.5, 0.3333, 0.2416], ["N", 0.6667, 0.6667, 0.2416], ["N", 0.8333, 1.0, 0.2416], ["N", 0.6667, 0.1667, 0.2416], ["N", 0.8333, 0.5, 0.2416], ["N", 0.0, 0.8333, 0.2416], ["N", 1.0, 0.3333, 0.2416], ["H", 0.3333, 1.0, 0.264], ["H", 0.1667, 0.1667, 0.264], ["H", 0.3333, 0.5, 0.264], ["H", 0.5, 0.8333, 0.264], ["H", 0.6667, 0.6667, 0.264], ["H", 0.6667, 0.1667, 0.264], ["H", 0.8333, 0.5, 0.264], ["H", 0.0, 0.8333, 0.264], ["H", 1.0, 0.3333, 0.264], ["Y", 0.2028, 0.259, 0.8122], ["O", 0.7298, 0.3468, 0.8499], ["O", 0.0881, 0.6187, 0.8397], ["Sm", 0.2208, 0.2189, 0.6828], ["O", 0.6829, 0.9372, 0.7174], ["O", 0.3278, 0.6491, 0.6552], ["O", 0.2096, 0.0396, 0.7059], ["O", 0.4917, 0.9861, 0.9592], ["O", 0.108, 0.6229, 0.774], ["O", 0.5188, 0.1719, 0.899], ["Y", 0.048, 0.431, 0.8695], ["Sm", 0.0296, 0.8305, 0.6791], ["O", 0.1679, 0.3357, 0.7153], ["O", 0.0268, 0.0882, 0.8361], ["Y", 0.5504, 0.8781, 0.8157], ["O", 0.447, 0.8913, 0.7779], ["Sm", 0.9257, 0.5749, 0.7427], ["Sm", 0.4839, 0.7973, 0.6854], ["O", 0.3606, 0.2013, 0.6526], ["O", 0.2195, 0.416, 0.8429], ["O", 0.2113, 0.8759, 0.6549], ["O", 0.8101, 0.1564, 0.7674], ["Sm", 0.5097, 0.314, 0.8627], ["O", 0.3839, 0.7041, 0.8383], ["Y", 0.5861, 0.3561, 0.7442], ["Sm", 0.7983, 0.3343, 0.6829], ["O", 0.6929, 0.4733, 0.9069], ["O", 0.5058, 0.4936, 0.9585], ["O", 0.1338, 0.3096, 0.9564], ["Sm", 0.3498, 0.0055, 0.9289], ["O", 0.6629, 0.8284, 0.6549], ["O", 0.1767, 0.8314, 0.9577], ["Sm", 0.8764, 0.0489, 0.801], ["O", 0.2207, 0.5226, 0.8989], ["O", 0.1656, 0.9372, 0.8977], ["Y", 0.6066, 0.0545, 0.7436], ["O", 0.4234, 0.9275, 0.7138], ["O", 0.96, 0.4134, 0.72], ["Sm", 0.1995, 0.5486, 0.8075], ["O", 0.4669, 0.9933, 0.8429], ["Sm", 0.6859, 0.6599, 0.9299], ["O", 0.5643, 0.1914, 0.7771], ["Y", 0.6772, 0.1273, 0.8745], ["O", 0.9907, 0.5681, 0.8989], ["Y", 0.2762, 0.8156, 0.8622], ["Y", 0.5383, 0.8508, 0.9319], ["Sm", 0.8326, 0.5798, 0.871], ["O", 0.9034, 0.8902, 0.712], ["O", 0.5728, 0.5482, 0.7622], ["Y", 0.171, 0.653, 0.9315], ["O", 0.682, 0.8219, 0.9592], ["O", 0.3061, 0.6368, 0.718], ["Sm", 0.3161, 0.4624, 0.9342], ["O", 0.9868, 0.0065, 0.9575], ["O", 0.4397, 0.3567, 0.7099], ["Sm", 0.718, 0.7758, 0.7399], ["O", 0.5647, 0.6528, 0.7059], ["O", 0.8994, 0.7607, 0.7683], ["O", 0.6126, 0.2101, 0.713], ["O", 0.5139, 0.6642, 0.9079], ["O", 0.8293, 0.6788, 0.656], ["Sm", 0.8379, 0.3941, 0.9334], ["Sm", 0.0333, 0.3094, 0.7534], ["Sm", 0.9094, 0.1261, 0.9316], ["O", 0.8873, 0.7336, 0.834], ["Y", 0.7739, 0.2916, 0.8039], ["O", 0.2091, 0.9237, 0.7738], ["O", 0.3962, 0.3718, 0.8964], ["O", 0.1745, 0.3485, 0.6541], ["O", 0.8373, 0.18, 0.6584], ["O", 0.8679, 0.7774, 0.8969], ["Sm", 0.0479, 0.7492, 0.8032], ["O", 0.0628, 0.1274, 0.7715], ["Sm", 0.0773, 0.9623, 0.7445], ["O", 0.3522, 0.8299, 0.9062], ["Sm", 0.5091, 0.3221, 0.9339], ["O", 0.6665, 0.3382, 0.9622], ["O", 0.3755, 0.2294, 0.8239], ["Sm", 0.3782, 0.0498, 0.8042], ["O", 0.8219, 0.1999, 0.9602], ["Y", 0.8271, 0.9931, 0.6788], ["O", 0.7791, 0.4753, 0.7819], ["O", 0.7359, 0.0847, 0.8294], ["Sm", 0.7037, 0.6217, 0.802], ["Sm", 0.6299, 0.5268, 0.6788], ["O", 0.8501, 0.6709, 0.959], ["O", 0.5144, 0.9875, 0.6555], ["Sm", 0.1516, 0.4945, 0.6832], ["Y", 0.3811, 0.4957, 0.7345], ["O", 0.5888, 0.5315, 0.845], ["O", 0.0204, 0.0191, 0.6569], ["O", 0.9863, 0.4959, 0.6568], ["O", 0.6573, 0.3633, 0.6544], ["Y", 0.269, 0.7875, 0.7435], ["O", 0.3339, 0.1572, 0.958], ["O", 0.2524, 0.4295, 0.7763], ["O", 0.9969, 0.3427, 0.8047], ["O", 0.1833, 0.9109, 0.8341], ["Y", 0.0266, 0.9254, 0.8616], ["Y", 0.4167, 0.5561, 0.8679], ["O", 0.0116, 0.511, 0.961], ["O", 0.7496, 0.505, 0.7128], ["O", 0.3388, 0.6531, 0.958], ["O", 0.7013, 0.8314, 0.7916], ["Y", 0.4101, 0.0694, 0.6819], ["Sm", 0.0117, 0.8523, 0.9357], ["O", 0.713, 0.9964, 0.9042], ["O", 0.0793, 0.7573, 0.7203], ["O", 0.8886, 0.2739, 0.8979]]}, "structure_after_r2scan": {"lattice_angstrom": [[9.567, 5.524, 0.0], [-9.567, 5.524, 0.0], [0.0, 0.0, 45.646]], "sites_fractional": [["Ga", 0.997, 0.5039, 0.6156], ["Ga", 0.1798, 0.8417, 0.6151], ["Ga", 0.0041, 0.0041, 0.6151], ["Ga", 0.1652, 0.3363, 0.6136], ["Ga", 0.331, 0.6678, 0.6148], ["Ga", 0.3354, 0.1704, 0.6133], ["Ga", 0.4976, 0.5009, 0.6036], ["Ga", 0.6634, 0.8328, 0.6145], ["Ga", 0.5055, 0.0024, 0.6159], ["Ga", 0.6655, 0.3384, 0.6135], ["Ga", 0.8351, 0.6682, 0.6146], ["Ga", 0.8364, 0.1722, 0.6162], ["N", 0.1655, 0.6686, 0.6007], ["N", 0.3422, 0.0073, 0.5999], ["N", 0.1673, 0.1698, 0.6001], ["N", 0.3316, 0.5026, 0.599], ["N", 0.4987, 0.8334, 0.6004], ["N", 0.4999, 0.3353, 0.5981], ["N", 0.6677, 0.6688, 0.5997], ["N", 0.8337, 0.0019, 0.6018], ["N", 0.6701, 0.1716, 0.6012], ["N", 0.8329, 0.5033, 0.5998], ["N", 0.005, 0.8367, 0.6017], ["N", 0.9992, 0.3376, 0.6006], ["Ga", 0.1657, 0.6668, 0.5583], ["Ga", 0.3348, 0.0004, 0.5578], ["Ga", 0.1664, 0.1667, 0.5578], ["Ga", 0.3301, 0.5004, 0.5563], ["Ga", 0.4995, 0.8337, 0.5581], ["Ga", 0.5001, 0.3309, 0.5559], ["Ga", 0.6698, 0.6698, 0.5566], ["Ga", 0.834, 0.0012, 0.5586], ["Ga", 0.6672, 0.1666, 0.5585], ["Ga", 0.834, 0.5005, 0.5577], ["Ga", 0.0016, 0.8343, 0.5586], ["Ga", 0.9988, 0.3338, 0.5582], ["N", 0.0, 0.5, 0.5438], ["N", 0.1667, 0.8333, 0.5438], ["N", 0.0, 0.0, 0.5438], ["N", 0.1667, 0.3333, 0.5438], ["N", 0.3333, 0.6667, 0.5438], ["N", 0.3333, 0.1667, 0.5438], ["N", 0.5, 0.5, 0.5438], ["N", 0.6667, 0.8333, 0.5438], ["N", 0.5, 0.0, 0.5438], ["N", 0.6667, 0.3333, 0.5438], ["N", 0.8333, 0.6667, 0.5438], ["N", 0.8333, 0.1667, 0.5438], ["Ga", 0.0, 0.5, 0.5009], ["Ga", 0.1667, 0.8333, 0.5009], ["Ga", 0.0, 0.0, 0.5009], ["Ga", 0.1667, 0.3333, 0.5009], ["Ga", 0.3333, 0.6667, 0.5009], ["Ga", 0.3333, 0.1667, 0.5009], ["Ga", 0.5, 0.5, 0.5009], ["Ga", 0.6667, 0.8333, 0.5009], ["Ga", 0.5, 0.0, 0.5009], ["Ga", 0.6667, 0.3333, 0.5009], ["Ga", 0.8333, 0.6667, 0.5009], ["Ga", 0.8333, 0.1667, 0.5009], ["N", 0.1667, 0.6667, 0.4869], ["N", 0.3333, 1.0, 0.4869], ["N", 0.1667, 0.1667, 0.4869], ["N", 0.3333, 0.5, 0.4869], ["N", 0.5, 0.8333, 0.4869], ["N", 0.5, 0.3333, 0.4869], ["N", 0.6667, 0.6667, 0.4869], ["N", 0.8333, 1.0, 0.4869], ["N", 0.6667, 0.1667, 0.4869], ["N", 0.8333, 0.5, 0.4869], ["N", 0.0, 0.8333, 0.4869], ["N", 1.0, 0.3333, 0.4869], ["Ga", 0.1667, 0.6667, 0.444], ["Ga", 0.3333, 1.0, 0.444], ["Ga", 0.1667, 0.1667, 0.444], ["Ga", 0.3333, 0.5, 0.444], ["Ga", 0.5, 0.8333, 0.444], ["Ga", 0.5, 0.3333, 0.444], ["Ga", 0.6667, 0.6667, 0.444], ["Ga", 0.8333, 1.0, 0.444], ["Ga", 0.6667, 0.1667, 0.444], ["Ga", 0.8333, 0.5, 0.444], ["Ga", 0.0, 0.8333, 0.444], ["Ga", 1.0, 0.3333, 0.444], ["N", 0.0, 0.5, 0.43], ["N", 0.1667, 0.8333, 0.43], ["N", 0.0, 0.0, 0.43], ["N", 0.1667, 0.3333, 0.43], ["N", 0.3333, 0.6667, 0.43], ["N", 0.3333, 0.1667, 0.43], ["N", 0.5, 0.5, 0.43], ["N", 0.6667, 0.8333, 0.43], ["N", 0.5, 0.0, 0.43], ["N", 0.6667, 0.3333, 0.43], ["N", 0.8333, 0.6667, 0.43], ["N", 0.8333, 0.1667, 0.43], ["Ga", 0.0, 0.5, 0.3871], ["Ga", 0.1667, 0.8333, 0.3871], ["Ga", 0.0, 0.0, 0.3871], ["Ga", 0.1667, 0.3333, 0.3871], ["Ga", 0.3333, 0.6667, 0.3871], ["Ga", 0.3333, 0.1667, 0.3871], ["Ga", 0.5, 0.5, 0.3871], ["Ga", 0.6667, 0.8333, 0.3871], ["Ga", 0.5, 0.0, 0.3871], ["Ga", 0.6667, 0.3333, 0.3871], ["Ga", 0.8333, 0.6667, 0.3871], ["Ga", 0.8333, 0.1667, 0.3871], ["N", 0.1667, 0.6667, 0.3731], ["N", 0.3333, 1.0, 0.3731], ["N", 0.1667, 0.1667, 0.3731], ["N", 0.3333, 0.5, 0.3731], ["N", 0.5, 0.8333, 0.3731], ["N", 0.5, 0.3333, 0.3731], ["N", 0.6667, 0.6667, 0.3731], ["N", 0.8333, 1.0, 0.3731], ["N", 0.6667, 0.1667, 0.3731], ["N", 0.8333, 0.5, 0.3731], ["N", 0.0, 0.8333, 0.3731], ["N", 1.0, 0.3333, 0.3731], ["H", 0.3333, 1.0, 0.3507], ["H", 0.1667, 0.1667, 0.3507], ["H", 0.3333, 0.5, 0.3507], ["H", 0.5, 0.8333, 0.3507], ["H", 0.6667, 0.6667, 0.3507], ["H", 0.6667, 0.1667, 0.3507], ["H", 0.8333, 0.5, 0.3507], ["H", 0.0, 0.8333, 0.3507], ["H", 1.0, 0.3333, 0.3507], ["Ga", 0.0009, 0.4983, 0.0018], ["Ga", 0.1707, 0.8302, 0.0008], ["Ga", 0.9998, 0.0005, 0.0002], ["Ga", 0.1534, 0.3216, 0.9993], ["Ga", 0.3338, 0.6619, 0.0001], ["Ga", 0.3288, 0.1621, 0.0005], ["Ga", 0.5007, 0.4984, 0.0014], ["Ga", 0.6726, 0.8337, 0.9995], ["Ga", 0.5006, 0.998, 0.0003], ["Ga", 0.6661, 0.3304, 0.004], ["Ga", 0.834, 0.6611, 0.0003], ["Ga", 0.829, 0.1695, 0.0011], ["N", 0.1698, 0.6651, 0.0147], ["N", 0.3336, 0.9979, 0.0144], ["N", 0.1646, 0.1635, 0.0146], ["N", 0.3281, 0.4916, 0.0131], ["N", 0.502, 0.8292, 0.0134], ["N", 0.4962, 0.33, 0.0148], ["N", 0.6686, 0.6655, 0.0141], ["N", 0.8342, 0.0025, 0.0139], ["N", 0.6622, 0.1619, 0.0159], ["N", 0.8349, 0.4987, 0.0156], ["N", 0.0019, 0.8321, 0.0133], ["N", 0.9968, 0.3313, 0.0154], ["Ga", 0.1674, 0.6667, 0.0571], ["Ga", 0.3337, 0.0, 0.0569], ["Ga", 0.1664, 0.1666, 0.0569], ["Ga", 0.3319, 0.4984, 0.0563], ["Ga", 0.5005, 0.8328, 0.0564], ["Ga", 0.4988, 0.3327, 0.0573], ["Ga", 0.6672, 0.667, 0.0568], ["Ga", 0.8335, 0.0005, 0.0566], ["Ga", 0.6661, 0.1654, 0.0578], ["Ga", 0.8341, 0.5006, 0.0576], ["Ga", 0.0005, 0.8335, 0.0564], ["Ga", 0.9998, 0.333, 0.0573], ["N", 0.0, 0.5, 0.0709], ["N", 0.1667, 0.8333, 0.0709], ["N", 0.0, 0.0, 0.0709], ["N", 0.1667, 0.3333, 0.0709], ["N", 0.3333, 0.6667, 0.0709], ["N", 0.3333, 0.1667, 0.0709], ["N", 0.5, 0.5, 0.0709], ["N", 0.6667, 0.8333, 0.0709], ["N", 0.5, 0.0, 0.0709], ["N", 0.6667, 0.3333, 0.0709], ["N", 0.8333, 0.6667, 0.0709], ["N", 0.8333, 0.1667, 0.0709], ["Ga", 0.0, 0.5, 0.1138], ["Ga", 0.1667, 0.8333, 0.1138], ["Ga", 0.0, 0.0, 0.1138], ["Ga", 0.1667, 0.3333, 0.1138], ["Ga", 0.3333, 0.6667, 0.1138], ["Ga", 0.3333, 0.1667, 0.1138], ["Ga", 0.5, 0.5, 0.1138], ["Ga", 0.6667, 0.8333, 0.1138], ["Ga", 0.5, 0.0, 0.1138], ["Ga", 0.6667, 0.3333, 0.1138], ["Ga", 0.8333, 0.6667, 0.1138], ["Ga", 0.8333, 0.1667, 0.1138], ["N", 0.1667, 0.6667, 0.1278], ["N", 0.3333, 1.0, 0.1278], ["N", 0.1667, 0.1667, 0.1278], ["N", 0.3333, 0.5, 0.1278], ["N", 0.5, 0.8333, 0.1278], ["N", 0.5, 0.3333, 0.1278], ["N", 0.6667, 0.6667, 0.1278], ["N", 0.8333, 1.0, 0.1278], ["N", 0.6667, 0.1667, 0.1278], ["N", 0.8333, 0.5, 0.1278], ["N", 0.0, 0.8333, 0.1278], ["N", 1.0, 0.3333, 0.1278], ["Ga", 0.1667, 0.6667, 0.1707], ["Ga", 0.3333, 1.0, 0.1707], ["Ga", 0.1667, 0.1667, 0.1707], ["Ga", 0.3333, 0.5, 0.1707], ["Ga", 0.5, 0.8333, 0.1707], ["Ga", 0.5, 0.3333, 0.1707], ["Ga", 0.6667, 0.6667, 0.1707], ["Ga", 0.8333, 1.0, 0.1707], ["Ga", 0.6667, 0.1667, 0.1707], ["Ga", 0.8333, 0.5, 0.1707], ["Ga", 0.0, 0.8333, 0.1707], ["Ga", 1.0, 0.3333, 0.1707], ["N", 0.0, 0.5, 0.1847], ["N", 0.1667, 0.8333, 0.1847], ["N", 0.0, 0.0, 0.1847], ["N", 0.1667, 0.3333, 0.1847], ["N", 0.3333, 0.6667, 0.1847], ["N", 0.3333, 0.1667, 0.1847], ["N", 0.5, 0.5, 0.1847], ["N", 0.6667, 0.8333, 0.1847], ["N", 0.5, 0.0, 0.1847], ["N", 0.6667, 0.3333, 0.1847], ["N", 0.8333, 0.6667, 0.1847], ["N", 0.8333, 0.1667, 0.1847], ["Ga", 0.0, 0.5, 0.2276], ["Ga", 0.1667, 0.8333, 0.2276], ["Ga", 0.0, 0.0, 0.2276], ["Ga", 0.1667, 0.3333, 0.2276], ["Ga", 0.3333, 0.6667, 0.2276], ["Ga", 0.3333, 0.1667, 0.2276], ["Ga", 0.5, 0.5, 0.2276], ["Ga", 0.6667, 0.8333, 0.2276], ["Ga", 0.5, 0.0, 0.2276], ["Ga", 0.6667, 0.3333, 0.2276], ["Ga", 0.8333, 0.6667, 0.2276], ["Ga", 0.8333, 0.1667, 0.2276], ["N", 0.1667, 0.6667, 0.2416], ["N", 0.3333, 1.0, 0.2416], ["N", 0.1667, 0.1667, 0.2416], ["N", 0.3333, 0.5, 0.2416], ["N", 0.5, 0.8333, 0.2416], ["N", 0.5, 0.3333, 0.2416], ["N", 0.6667, 0.6667, 0.2416], ["N", 0.8333, 1.0, 0.2416], ["N", 0.6667, 0.1667, 0.2416], ["N", 0.8333, 0.5, 0.2416], ["N", 0.0, 0.8333, 0.2416], ["N", 1.0, 0.3333, 0.2416], ["H", 0.3333, 1.0, 0.264], ["H", 0.1667, 0.1667, 0.264], ["H", 0.3333, 0.5, 0.264], ["H", 0.5, 0.8333, 0.264], ["H", 0.6667, 0.6667, 0.264], ["H", 0.6667, 0.1667, 0.264], ["H", 0.8333, 0.5, 0.264], ["H", 0.0, 0.8333, 0.264], ["H", 1.0, 0.3333, 0.264], ["Y", 0.1937, 0.2582, 0.8132], ["O", 0.7311, 0.3387, 0.8517], ["O", 0.0737, 0.6134, 0.8418], ["Sm", 0.2046, 0.21, 0.6822], ["O", 0.681, 0.9453, 0.7169], ["O", 0.3187, 0.6477, 0.6542], ["O", 0.2041, 0.0286, 0.705], ["O", 0.4942, 0.9851, 0.9604], ["O", 0.0975, 0.6045, 0.7723], ["O", 0.5286, 0.1709, 0.9011], ["Y", 0.0368, 0.416, 0.8694], ["Sm", 0.0224, 0.8168, 0.6779], ["O", 0.1552, 0.331, 0.716], ["O", 0.023, 0.0921, 0.8388], ["Y", 0.5391, 0.8769, 0.8176], ["O", 0.4385, 0.8891, 0.7789], ["Sm", 0.9056, 0.5671, 0.743], ["Sm", 0.4746, 0.7964, 0.6856], ["O", 0.3569, 0.2, 0.6524], ["O", 0.2157, 0.414, 0.8444], ["O", 0.2159, 0.8739, 0.6542], ["O", 0.8001, 0.1521, 0.7695], ["Sm", 0.5026, 0.3039, 0.8641], ["O", 0.3791, 0.705, 0.8414], ["Y", 0.5633, 0.3448, 0.7416], ["Sm", 0.7818, 0.3186, 0.6814], ["O", 0.6893, 0.4706, 0.9067], ["O", 0.5065, 0.4987, 0.9604], ["O", 0.1165, 0.2928, 0.9597], ["Sm", 0.3505, 0.0054, 0.9296], ["O", 0.6558, 0.8152, 0.6545], ["O", 0.1815, 0.8216, 0.9596], ["Sm", 0.8669, 0.034, 0.8026], ["O", 0.2079, 0.5068, 0.8999], ["O", 0.1663, 0.9201, 0.8961], ["Y", 0.5981, 0.053, 0.7446], ["O", 0.4138, 0.9258, 0.7151], ["O", 0.9405, 0.4046, 0.7196], ["Sm", 0.2026, 0.5549, 0.8089], ["O", 0.4564, 0.9947, 0.8447], ["Sm", 0.6858, 0.6633, 0.9286], ["O", 0.5646, 0.1996, 0.7766], ["Y", 0.672, 0.1179, 0.8754], ["O", 0.9883, 0.5601, 0.9], ["Y", 0.2631, 0.8142, 0.8641], ["Y", 0.5244, 0.8382, 0.9336], ["Sm", 0.8343, 0.5762, 0.8695], ["O", 0.8939, 0.8841, 0.7105], ["O", 0.5606, 0.5323, 0.7612], ["Y", 0.1673, 0.6434, 0.9318], ["O", 0.6948, 0.8408, 0.9589], ["O", 0.296, 0.6329, 0.7189], ["Sm", 0.3004, 0.4424, 0.9362], ["O", 0.9942, 0.9991, 0.9596], ["O", 0.4204, 0.3467, 0.7095], ["Sm", 0.7058, 0.7719, 0.7405], ["O", 0.5473, 0.6466, 0.7064], ["O", 0.8854, 0.7644, 0.7679], ["O", 0.5958, 0.2014, 0.7128], ["O", 0.4976, 0.6523, 0.9098], ["O", 0.8198, 0.6728, 0.6543], ["Sm", 0.8341, 0.3813, 0.9334], ["Sm", 0.024, 0.3162, 0.7555], ["Sm", 0.8877, 0.0935, 0.9331], ["O", 0.8754, 0.7484, 0.8344], ["Y", 0.7698, 0.2892, 0.8058], ["O", 0.1958, 0.9104, 0.7738], ["O", 0.3823, 0.3574, 0.8973], ["O", 0.1727, 0.3524, 0.6529], ["O", 0.8425, 0.1758, 0.6571], ["O", 0.8706, 0.7818, 0.8969], ["Sm", 0.0268, 0.7341, 0.8033], ["O", 0.0597, 0.1298, 0.7733], ["Sm", 0.0696, 0.9635, 0.7445], ["O", 0.346, 0.8196, 0.9072], ["Sm", 0.508, 0.3217, 0.9366], ["O", 0.6672, 0.3338, 0.9646], ["O", 0.3684, 0.2333, 0.8234], ["Sm", 0.3683, 0.0479, 0.8043], ["O", 0.8132, 0.1886, 0.9615], ["Y", 0.8189, 0.9847, 0.6779], ["O", 0.7999, 0.4958, 0.79], ["O", 0.7249, 0.0779, 0.8304], ["Sm", 0.6803, 0.6118, 0.804], ["Sm", 0.6126, 0.5259, 0.6757], ["O", 0.8428, 0.6574, 0.9601], ["O", 0.522, 0.998, 0.6556], ["Sm", 0.1387, 0.4924, 0.6832], ["Y", 0.3678, 0.489, 0.7347], ["O", 0.5826, 0.5287, 0.8487], ["O", 0.0127, 0.0123, 0.6559], ["O", 0.9743, 0.5002, 0.6556], ["O", 0.6461, 0.3585, 0.6526], ["Y", 0.2587, 0.7816, 0.7444], ["O", 0.3218, 0.1529, 0.9601], ["O", 0.2522, 0.4283, 0.7776], ["O", 0.9916, 0.3385, 0.8086], ["O", 0.1722, 0.9052, 0.8342], ["Y", 0.0232, 0.9267, 0.8623], ["Y", 0.4058, 0.5494, 0.87], ["O", 0.0113, 0.5048, 0.962], ["O", 0.728, 0.4983, 0.7117], ["O", 0.335, 0.6481, 0.9593], ["O", 0.6746, 0.8174, 0.7925], ["Y", 0.4014, 0.0646, 0.6818], ["Sm", 0.013, 0.8405, 0.9373], ["O", 0.6913, 0.9746, 0.9037], ["O", 0.0704, 0.7476, 0.7207], ["O", 0.8838, 0.2546, 0.8979]]}, "definitions": "The barrier for holes is the channel's valence edge less the insulator's, and that for electrons is the insulator's conduction edge less the channel's. By our own rule, the glass's valence edge passes over one filled level for every 20 anions, which in oxides usually puts it 0.2 to 0.7 eV under the highest, and with nitrogen can put it further. Its conduction edge passes over up to as many empty levels that are spread over fewer than ten atoms.", "notes_on_the_results": {"known_limit": "Against 12 measured cases on GaN and SiC, ten of this method's conduction edges were within about 0.8 eV, as often high as low. MgO's was about 3 eV too low, and that of an oxide of Al and Ti 1.5 eV too high. So a change in the barrier for electrons between insulators was no better than predicting none. Where our DFT code holds a lanthanide's 4f shell in the core, it uses pslibrary's PAW files with an added f projector. That projector was set by agreement with VASP, so a repeat in VASP isn't wholly independent. "}, "run_times": ["r²SCAN and HSE06 on the channel's crystal in our DFT code (4 atoms): 11 s on 16 vCPUs (Intel Xeon).", "melt, quench and vibrations of the glass with PET-MAD, 6 runs (100 atoms): 1,349 to 2,291 s each on 4 vCPUs (AMD EPYC).", "r²SCAN relaxation of the glass in our DFT code, 6 runs (100 atoms): 119 to 836 s each on 16 vCPUs (AMD EPYC, Intel Xeon).", "levels of the glass in our DFT code, once with HSE06 and twice with dielectric-dependent PBE0, 6 runs (100 atoms): 245 to 994 s each on 16 vCPUs (AMD EPYC, Intel Xeon).", "melt and quench of the insulator on the channel with PET-MAD, 10 runs (277 atoms): 1,003 to 1,555 s each on 16 vCPUs (AMD EPYC).", "r²SCAN relaxation of the stack in our DFT code, 10 runs (367 atoms): 505 to 1,179 s each on 16 vCPUs (AMD EPYC, Intel Xeon)."]}